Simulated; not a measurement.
{"material": "amorphous Mg₂Y₂O₅ on GaN", "family": "amorphous insulators on GaN and silicon carbide", "design": {"channel": "GaN", "host": "Y", "guest": "Mg", "share": 0.5, "nitrogen": 0}, "what": "one periodic stack of amorphous Mg₂Y₂O₅ and GaN(0001), with two interfaces", "formula": "Ga120Mg26Y26H18N120O74", "method": "Quenched from the melt with the learned potential PET-MAD, and partly relaxed in r²SCAN with the channel's inner planes held. The barriers use this stack's line-up, HSE06 edges for the channel, and dielectric-dependent PBE0 edges for the vibrating glass. The channel is two mirrored halves, whose backs are capped with hydrogen and face each other across a gap.", "check_against_measurements": {"summary": "Barriers for holes were compared with 18 photoemission values from three groups, mostly of simple oxides on GaN. A change of insulator within one group's values was 0.63 eV off, against 1.03 eV for predicting no change, but among the metal oxides alone it was hardly better than predicting no change. Barriers for electrons failed the same check (1.6 eV off, no better than no change), and oxynitrides, the interface's own dipole and the other properties are unchecked.", "properties": {"barrier for holes": {"bar": "missed, with an error in a change of 0.63 eV, where 0.5 was allowed and predicting no change gives 1.03", "least_change_taken_as_resolved": "0.65 eV"}}, "failed": {"barrier for electrons": "an error in a change of 1.63 eV, against a bar of 0.50 and 1.60 for predicting no change"}}, "known_limit": "Against 12 measured cases on GaN and SiC, ten of this method's conduction edges were within about 0.8 eV, as often high as low. MgO's was about 3 eV too low, and that of an oxide of Al and Ti 1.5 eV too high. So a change in the barrier for electrons between insulators was no better than predicting none.", "caveats": ["By our own rule, a cell is partly crystallised if its cations' strongest Bragg peak is over half a perfect crystal's. Glassy ones have 0.15 to 0.4 of it, and some lie between.", "The hybrid's gaps of these glasses can miss those of real films by about 2 eV either way. Silica's is 9.9 eV against a measured 8.9 (Afanas'ev and Stesmans, 2000), and MgO's barriers on GaN are 2.3 eV for holes and 0.1 for electrons, against a measured 1.2 and 2.8 (Supardan and colleagues, 2019)."], "against_photoemission": "This very pair wasn't compared. In the check's MgO on GaN, the insulator's conduction edge over the channel's valence edge is 2.91 eV below one group's measured value, and the barrier for holes is 1.12 eV above one group's measured value. This design may miss by another amount.", "quench_ps": 13.8, "partly_crystallised": false, "strongest_bragg_peak_of_the_cations": 0.495, "barriers_ev": {"electrons": 0.949, "holes": 1.565}, "r2scan_gap_at_one_k_point_ev": 2.395, "largest_force_left_ev_angstrom": 0.08, "structure_from_learned_potential": {"lattice_angstrom": [[9.567, 5.524, 0.0], [-9.567, 5.524, 0.0], [0.0, 0.0, 47.264]], "sites_fractional": [["Ga", 0.0078, 0.5045, 0.5922], ["Ga", 0.1723, 0.8359, 0.5939], ["Ga", 0.0084, 0.0061, 0.5927], ["Ga", 0.173, 0.335, 0.5926], ["Ga", 0.3406, 0.6695, 0.5944], ["Ga", 0.3422, 0.1707, 0.5939], ["Ga", 0.5063, 0.5056, 0.5928], ["Ga", 0.6734, 0.8342, 0.5958], ["Ga", 0.5072, 0.0017, 0.5948], ["Ga", 0.6695, 0.3338, 0.5921], ["Ga", 0.8389, 0.6683, 0.592], ["Ga", 0.8377, 0.1666, 0.5942], ["N", 0.1749, 0.6715, 0.5798], ["N", 0.3401, 0.0024, 0.5808], ["N", 0.175, 0.1695, 0.5797], ["N", 0.3383, 0.5033, 0.5797], ["N", 0.508, 0.8355, 0.5812], ["N", 0.5044, 0.3372, 0.5794], ["N", 0.6729, 0.6712, 0.5797], ["N", 0.8377, 0.0007, 0.5806], ["N", 0.6717, 0.1671, 0.5801], ["N", 0.8382, 0.5009, 0.5794], ["N", 0.0063, 0.8371, 0.5799], ["N", 0.0039, 0.3335, 0.5802], ["Ga", 0.1682, 0.6677, 0.5387], ["Ga", 0.3344, 0.0003, 0.5392], ["Ga", 0.168, 0.167, 0.5385], ["Ga", 0.334, 0.5008, 0.5386], ["Ga", 0.5013, 0.8336, 0.5394], ["Ga", 0.5001, 0.3337, 0.5385], ["Ga", 0.6672, 0.6678, 0.5386], ["Ga", 0.8332, 0.9996, 0.5391], ["Ga", 0.6672, 0.1662, 0.5388], ["Ga", 0.8338, 0.5, 0.5383], ["Ga", 0.0011, 0.834, 0.5386], ["Ga", 0.0001, 0.3329, 0.5388], ["N", 0.0, 0.5, 0.5251], ["N", 0.1667, 0.8333, 0.5251], ["N", 0.0, 0.0, 0.5251], ["N", 0.1667, 0.3333, 0.5251], ["N", 0.3333, 0.6667, 0.5251], ["N", 0.3333, 0.1667, 0.5251], ["N", 0.5, 0.5, 0.5251], ["N", 0.6667, 0.8333, 0.5251], ["N", 0.5, 0.0, 0.5251], ["N", 0.6667, 0.3333, 0.5251], ["N", 0.8333, 0.6667, 0.5251], ["N", 0.8333, 0.1667, 0.5251], ["Ga", 0.0, 0.5, 0.4837], ["Ga", 0.1667, 0.8333, 0.4837], ["Ga", 0.0, 0.0, 0.4837], ["Ga", 0.1667, 0.3333, 0.4837], ["Ga", 0.3333, 0.6667, 0.4837], ["Ga", 0.3333, 0.1667, 0.4837], ["Ga", 0.5, 0.5, 0.4837], ["Ga", 0.6667, 0.8333, 0.4837], ["Ga", 0.5, 0.0, 0.4837], ["Ga", 0.6667, 0.3333, 0.4837], ["Ga", 0.8333, 0.6667, 0.4837], ["Ga", 0.8333, 0.1667, 0.4837], ["N", 0.1667, 0.6667, 0.4702], ["N", 0.3333, 1.0, 0.4702], ["N", 0.1667, 0.1667, 0.4702], ["N", 0.3333, 0.5, 0.4702], ["N", 0.5, 0.8333, 0.4702], ["N", 0.5, 0.3333, 0.4702], ["N", 0.6667, 0.6667, 0.4702], ["N", 0.8333, 1.0, 0.4702], ["N", 0.6667, 0.1667, 0.4702], ["N", 0.8333, 0.5, 0.4702], ["N", 0.0, 0.8333, 0.4702], ["N", 1.0, 0.3333, 0.4702], ["Ga", 0.1667, 0.6667, 0.4288], ["Ga", 0.3333, 1.0, 0.4288], ["Ga", 0.1667, 0.1667, 0.4288], ["Ga", 0.3333, 0.5, 0.4288], ["Ga", 0.5, 0.8333, 0.4288], ["Ga", 0.5, 0.3333, 0.4288], ["Ga", 0.6667, 0.6667, 0.4288], ["Ga", 0.8333, 1.0, 0.4288], ["Ga", 0.6667, 0.1667, 0.4288], ["Ga", 0.8333, 0.5, 0.4288], ["Ga", 0.0, 0.8333, 0.4288], ["Ga", 1.0, 0.3333, 0.4288], ["N", 0.0, 0.5, 0.4152], ["N", 0.1667, 0.8333, 0.4152], ["N", 0.0, 0.0, 0.4152], ["N", 0.1667, 0.3333, 0.4152], ["N", 0.3333, 0.6667, 0.4152], ["N", 0.3333, 0.1667, 0.4152], ["N", 0.5, 0.5, 0.4152], ["N", 0.6667, 0.8333, 0.4152], ["N", 0.5, 0.0, 0.4152], ["N", 0.6667, 0.3333, 0.4152], ["N", 0.8333, 0.6667, 0.4152], ["N", 0.8333, 0.1667, 0.4152], ["Ga", 0.0, 0.5, 0.3738], ["Ga", 0.1667, 0.8333, 0.3738], ["Ga", 0.0, 0.0, 0.3738], ["Ga", 0.1667, 0.3333, 0.3738], ["Ga", 0.3333, 0.6667, 0.3738], ["Ga", 0.3333, 0.1667, 0.3738], ["Ga", 0.5, 0.5, 0.3738], ["Ga", 0.6667, 0.8333, 0.3738], ["Ga", 0.5, 0.0, 0.3738], ["Ga", 0.6667, 0.3333, 0.3738], ["Ga", 0.8333, 0.6667, 0.3738], ["Ga", 0.8333, 0.1667, 0.3738], ["N", 0.1667, 0.6667, 0.3603], ["N", 0.3333, 1.0, 0.3603], ["N", 0.1667, 0.1667, 0.3603], ["N", 0.3333, 0.5, 0.3603], ["N", 0.5, 0.8333, 0.3603], ["N", 0.5, 0.3333, 0.3603], ["N", 0.6667, 0.6667, 0.3603], ["N", 0.8333, 1.0, 0.3603], ["N", 0.6667, 0.1667, 0.3603], ["N", 0.8333, 0.5, 0.3603], ["N", 0.0, 0.8333, 0.3603], ["N", 1.0, 0.3333, 0.3603], ["H", 0.3333, 1.0, 0.3387], ["H", 0.1667, 0.1667, 0.3387], ["H", 0.3333, 0.5, 0.3387], ["H", 0.5, 0.8333, 0.3387], ["H", 0.6667, 0.6667, 0.3387], ["H", 0.6667, 0.1667, 0.3387], ["H", 0.8333, 0.5, 0.3387], ["H", 0.0, 0.8333, 0.3387], ["H", 1.0, 0.3333, 0.3387], ["Ga", 0.9975, 0.4962, 0.0007], ["Ga", 0.1616, 0.8327, 0.0005], ["Ga", 0.9945, 0.9978, 0.9992], ["Ga", 0.1636, 0.3316, 0.0031], ["Ga", 0.3268, 0.6634, 0.0001], ["Ga", 0.3327, 0.1629, 0.9991], ["Ga", 0.4871, 0.4898, 0.001], ["Ga", 0.6598, 0.8261, 0.0001], ["Ga", 0.4972, 0.9999, 0.9986], ["Ga", 0.6633, 0.3303, 0.9986], ["Ga", 0.8288, 0.6606, 0.0005], ["Ga", 0.8298, 0.1633, 0.9994], ["N", 0.162, 0.6656, 0.0138], ["N", 0.3309, 0.9968, 0.0135], ["N", 0.1638, 0.1615, 0.0133], ["N", 0.3283, 0.5002, 0.0152], ["N", 0.4951, 0.8314, 0.0128], ["N", 0.4966, 0.3282, 0.0136], ["N", 0.6598, 0.659, 0.0132], ["N", 0.8278, 0.9954, 0.013], ["N", 0.6638, 0.1634, 0.013], ["N", 0.8306, 0.4963, 0.0138], ["N", 0.9935, 0.8315, 0.0132], ["N", 0.9939, 0.3285, 0.0144], ["Ga", 0.1663, 0.6666, 0.0549], ["Ga", 0.3337, 0.9999, 0.0546], ["Ga", 0.1667, 0.1653, 0.0548], ["Ga", 0.3333, 0.5008, 0.0557], ["Ga", 0.4993, 0.8336, 0.0544], ["Ga", 0.4999, 0.3323, 0.0547], ["Ga", 0.6659, 0.6657, 0.0547], ["Ga", 0.833, 0.9998, 0.0546], ["Ga", 0.6663, 0.1663, 0.0543], ["Ga", 0.8328, 0.4991, 0.0548], ["Ga", 0.9993, 0.8333, 0.0548], ["Ga", 0.9986, 0.3326, 0.0553], ["N", 0.0, 0.5, 0.0685], ["N", 0.1667, 0.8333, 0.0685], ["N", 0.0, 0.0, 0.0685], ["N", 0.1667, 0.3333, 0.0685], ["N", 0.3333, 0.6667, 0.0685], ["N", 0.3333, 0.1667, 0.0685], ["N", 0.5, 0.5, 0.0685], ["N", 0.6667, 0.8333, 0.0685], ["N", 0.5, 0.0, 0.0685], ["N", 0.6667, 0.3333, 0.0685], ["N", 0.8333, 0.6667, 0.0685], ["N", 0.8333, 0.1667, 0.0685], ["Ga", 0.0, 0.5, 0.1099], ["Ga", 0.1667, 0.8333, 0.1099], ["Ga", 0.0, 0.0, 0.1099], ["Ga", 0.1667, 0.3333, 0.1099], ["Ga", 0.3333, 0.6667, 0.1099], ["Ga", 0.3333, 0.1667, 0.1099], ["Ga", 0.5, 0.5, 0.1099], ["Ga", 0.6667, 0.8333, 0.1099], ["Ga", 0.5, 0.0, 0.1099], ["Ga", 0.6667, 0.3333, 0.1099], ["Ga", 0.8333, 0.6667, 0.1099], ["Ga", 0.8333, 0.1667, 0.1099], ["N", 0.1667, 0.6667, 0.1234], ["N", 0.3333, 1.0, 0.1234], ["N", 0.1667, 0.1667, 0.1234], ["N", 0.3333, 0.5, 0.1234], ["N", 0.5, 0.8333, 0.1234], ["N", 0.5, 0.3333, 0.1234], ["N", 0.6667, 0.6667, 0.1234], ["N", 0.8333, 1.0, 0.1234], ["N", 0.6667, 0.1667, 0.1234], ["N", 0.8333, 0.5, 0.1234], ["N", 0.0, 0.8333, 0.1234], ["N", 1.0, 0.3333, 0.1234], ["Ga", 0.1667, 0.6667, 0.1648], ["Ga", 0.3333, 1.0, 0.1648], ["Ga", 0.1667, 0.1667, 0.1648], ["Ga", 0.3333, 0.5, 0.1648], ["Ga", 0.5, 0.8333, 0.1648], ["Ga", 0.5, 0.3333, 0.1648], ["Ga", 0.6667, 0.6667, 0.1648], ["Ga", 0.8333, 1.0, 0.1648], ["Ga", 0.6667, 0.1667, 0.1648], ["Ga", 0.8333, 0.5, 0.1648], ["Ga", 0.0, 0.8333, 0.1648], ["Ga", 1.0, 0.3333, 0.1648], ["N", 0.0, 0.5, 0.1784], ["N", 0.1667, 0.8333, 0.1784], ["N", 0.0, 0.0, 0.1784], ["N", 0.1667, 0.3333, 0.1784], ["N", 0.3333, 0.6667, 0.1784], ["N", 0.3333, 0.1667, 0.1784], ["N", 0.5, 0.5, 0.1784], ["N", 0.6667, 0.8333, 0.1784], ["N", 0.5, 0.0, 0.1784], ["N", 0.6667, 0.3333, 0.1784], ["N", 0.8333, 0.6667, 0.1784], ["N", 0.8333, 0.1667, 0.1784], ["Ga", 0.0, 0.5, 0.2198], ["Ga", 0.1667, 0.8333, 0.2198], ["Ga", 0.0, 0.0, 0.2198], ["Ga", 0.1667, 0.3333, 0.2198], ["Ga", 0.3333, 0.6667, 0.2198], ["Ga", 0.3333, 0.1667, 0.2198], ["Ga", 0.5, 0.5, 0.2198], ["Ga", 0.6667, 0.8333, 0.2198], ["Ga", 0.5, 0.0, 0.2198], ["Ga", 0.6667, 0.3333, 0.2198], ["Ga", 0.8333, 0.6667, 0.2198], ["Ga", 0.8333, 0.1667, 0.2198], ["N", 0.1667, 0.6667, 0.2333], ["N", 0.3333, 1.0, 0.2333], ["N", 0.1667, 0.1667, 0.2333], ["N", 0.3333, 0.5, 0.2333], ["N", 0.5, 0.8333, 0.2333], ["N", 0.5, 0.3333, 0.2333], ["N", 0.6667, 0.6667, 0.2333], ["N", 0.8333, 1.0, 0.2333], ["N", 0.6667, 0.1667, 0.2333], ["N", 0.8333, 0.5, 0.2333], ["N", 0.0, 0.8333, 0.2333], ["N", 1.0, 0.3333, 0.2333], ["H", 0.3333, 1.0, 0.2549], ["H", 0.1667, 0.1667, 0.2549], ["H", 0.3333, 0.5, 0.2549], ["H", 0.5, 0.8333, 0.2549], ["H", 0.6667, 0.6667, 0.2549], ["H", 0.6667, 0.1667, 0.2549], ["H", 0.8333, 0.5, 0.2549], ["H", 0.0, 0.8333, 0.2549], ["H", 1.0, 0.3333, 0.2549], ["Y", 0.8461, 0.3458, 0.656], ["O", 0.3633, 0.0221, 0.6827], ["O", 0.0693, 0.1411, 0.8546], ["Y", 0.6943, 0.401, 0.7102], ["Y", 0.5337, 0.6618, 0.6688], ["O", 0.9674, 0.7356, 0.8615], ["O", 0.3517, 0.7341, 0.731], ["O", 0.6774, 0.3324, 0.9604], ["O", 0.6524, 0.813, 0.961], ["O", 0.6039, 0.0197, 0.7388], ["Y", 0.9777, 0.8192, 0.9317], ["Mg", 0.0031, 0.6629, 0.6529], ["O", 0.535, 0.4313, 0.6823], ["O", 0.7853, 0.4558, 0.8474], ["Mg", 0.1566, 0.6772, 0.943], ["O", 0.8879, 0.2459, 0.8561], ["Mg", 0.5522, 0.824, 0.7275], ["O", 0.3569, 0.1799, 0.6334], ["Mg", 0.3561, 0.3493, 0.6502], ["O", 0.4976, 0.0092, 0.9588], ["O", 0.3256, 0.5053, 0.6814], ["O", 0.8272, 0.5868, 0.7351], ["O", 0.0401, 0.6388, 0.801], ["Mg", 0.8627, 0.9057, 0.7085], ["O", 0.6503, 0.6825, 0.8343], ["Mg", 0.8423, 0.4836, 0.9421], ["O", 0.2215, 0.9083, 0.7471], ["Y", 0.4263, 0.0441, 0.7266], ["O", 0.6467, 0.2166, 0.7948], ["O", 0.007, 0.4934, 0.9614], ["Mg", 0.6554, 0.355, 0.8813], ["O", 0.435, 0.9008, 0.7967], ["Mg", 0.7714, 0.2904, 0.8287], ["O", 0.9412, 0.8775, 0.7446], ["Y", 0.6801, 0.0499, 0.8689], ["Mg", 0.5415, 0.306, 0.7782], ["O", 0.1287, 0.3366, 0.913], ["O", 0.2137, 0.2016, 0.6818], ["O", 0.5091, 0.8231, 0.8623], ["Mg", 0.5158, 0.1631, 0.6535], ["O", 0.7906, 0.8179, 0.9111], ["O", 0.8339, 0.5187, 0.6753], ["O", 0.4846, 0.2691, 0.7362], ["Mg", 0.3107, 0.4971, 0.9415], ["O", 0.3555, 0.1545, 0.7931], ["O", 0.9764, 0.3523, 0.8011], ["Y", 0.9465, 0.1442, 0.8181], ["O", 0.7157, 0.0113, 0.8192], ["O", 0.2711, 0.9266, 0.8506], ["O", 0.1847, 0.3369, 0.6316], ["Mg", 0.7576, 0.1503, 0.7141], ["O", 0.6782, 0.0171, 0.9141], ["Mg", 0.8665, 0.8396, 0.6466], ["O", 0.3123, 0.6587, 0.9606], ["O", 0.6345, 0.5113, 0.8967], ["Y", 0.1003, 0.9687, 0.8639], ["O", 0.8377, 0.1596, 0.6339], ["Y", 0.442, 0.0701, 0.8216], ["Y", 0.9563, 0.5392, 0.8792], ["Mg", 0.6821, 0.1774, 0.9398], ["O", 0.9961, 0.6414, 0.9184], ["O", 0.6634, 0.2044, 0.6842], ["Y", 0.3525, 0.3493, 0.7126], ["O", 0.9851, 0.0014, 0.9586], ["Y", 0.3455, 0.8279, 0.6616], ["Y", 0.031, 0.7463, 0.7196], ["Mg", 0.1821, 0.4967, 0.6492], ["O", 0.8422, 0.6683, 0.6312], ["O", 0.0295, 0.8902, 0.8148], ["O", 0.2844, 0.5776, 0.7974], ["O", 0.3093, 0.8281, 0.914], ["Mg", 0.6777, 0.9939, 0.6565], ["O", 0.9765, 0.8587, 0.6822], ["Mg", 0.3165, 0.7937, 0.8734], ["Y", 0.1844, 0.0102, 0.66], ["Y", 0.8162, 0.6405, 0.8243], ["O", 0.2356, 0.4071, 0.7395], ["O", 0.15, 0.0058, 0.9095], ["O", 0.169, 0.8355, 0.6334], ["Y", 0.6288, 0.6017, 0.9393], ["O", 0.7955, 0.35, 0.9084], ["Y", 0.1308, 0.0131, 0.7774], ["Mg", 0.003, 0.33, 0.9451], ["O", 0.0886, 0.1799, 0.7841], ["Mg", 0.6335, 0.0284, 0.7804], ["O", 0.3223, 0.1442, 0.9602], ["O", 0.3447, 0.6667, 0.6337], ["Mg", 0.0483, 0.2715, 0.8772], ["O", 0.8358, 0.0514, 0.6907], ["O", 0.0726, 0.5914, 0.7443], ["O", 0.0223, 0.5146, 0.6311], ["Mg", 0.1148, 0.7694, 0.8316], ["O", 0.1427, 0.6926, 0.6845], ["O", 0.6175, 0.8036, 0.7714], ["Y", 0.2575, 0.7367, 0.7698], ["O", 0.5908, 0.1766, 0.8578], ["O", 0.5186, 0.514, 0.6318], ["Mg", 0.3168, 0.9822, 0.9406], ["Mg", 0.1713, 0.3807, 0.7777], ["O", 0.5301, 0.8498, 0.6824], ["O", 0.7029, 0.513, 0.7853], ["Mg", 0.1156, 0.5265, 0.8196], ["Y", 0.8842, 0.4622, 0.7692], ["O", 0.8371, 0.1618, 0.9595], ["Y", 0.1749, 0.1753, 0.9384], ["O", 0.465, 0.6314, 0.9145], ["O", 0.0338, 0.3731, 0.6788], ["O", 0.692, 0.8359, 0.6361], ["Y", 0.1788, 0.5333, 0.7125], ["O", 0.1553, 0.6233, 0.8557], ["O", 0.8236, 0.6464, 0.961], ["O", 0.4506, 0.4699, 0.9628], ["O", 0.6671, 0.7371, 0.7129], ["O", 0.0171, 0.0155, 0.6323], ["Mg", 0.8021, 0.9758, 0.9404], ["Y", 0.524, 0.7642, 0.8135], ["Y", 0.019, 0.1822, 0.6628], ["Y", 0.7335, 0.7017, 0.7553], ["O", 0.6639, 0.3297, 0.6311], ["O", 0.1616, 0.3345, 0.9646], ["O", 0.1534, 0.835, 0.9615], ["Y", 0.6198, 0.691, 0.8797], ["Mg", 0.6781, 0.4978, 0.6487], ["O", 0.5175, 0.0033, 0.6341], ["Y", 0.4882, 0.8281, 0.9336], ["O", 0.8102, 0.3196, 0.7349]]}, "structure_after_r2scan": {"lattice_angstrom": [[9.567, 5.524, 0.0], [-9.567, 5.524, 0.0], [0.0, 0.0, 47.264]], "sites_fractional": [["Ga", 0.0056, 0.5043, 0.5922], ["Ga", 0.1702, 0.8361, 0.5939], ["Ga", 0.0065, 0.0063, 0.5927], ["Ga", 0.1708, 0.3349, 0.5928], ["Ga", 0.3383, 0.6696, 0.5945], ["Ga", 0.3399, 0.1706, 0.5939], ["Ga", 0.504, 0.5057, 0.5928], ["Ga", 0.6711, 0.8343, 0.5957], ["Ga", 0.5048, 0.0018, 0.5948], ["Ga", 0.6673, 0.3339, 0.5922], ["Ga", 0.8368, 0.6684, 0.5919], ["Ga", 0.8356, 0.1667, 0.5943], ["N", 0.173, 0.6717, 0.5799], ["N", 0.3382, 0.0026, 0.5807], ["N", 0.1732, 0.1697, 0.5797], ["N", 0.3361, 0.5035, 0.5798], ["N", 0.5059, 0.8355, 0.5812], ["N", 0.5025, 0.3373, 0.5794], ["N", 0.6709, 0.6713, 0.5797], ["N", 0.8358, 0.0009, 0.5806], ["N", 0.6699, 0.1674, 0.5801], ["N", 0.8363, 0.5011, 0.5795], ["N", 0.0044, 0.8373, 0.5799], ["N", 0.0021, 0.3336, 0.5802], ["Ga", 0.1682, 0.6678, 0.5388], ["Ga", 0.3342, 0.0004, 0.5392], ["Ga", 0.1679, 0.1672, 0.5386], ["Ga", 0.3337, 0.5008, 0.5387], ["Ga", 0.501, 0.8337, 0.5395], ["Ga", 0.4999, 0.3338, 0.5385], ["Ga", 0.667, 0.6678, 0.5387], ["Ga", 0.833, 0.9997, 0.5391], ["Ga", 0.667, 0.1663, 0.5389], ["Ga", 0.8336, 0.5, 0.5384], ["Ga", 0.001, 0.8341, 0.5387], ["Ga", 0.9999, 0.3329, 0.5388], ["N", 0.0, 0.5, 0.5251], ["N", 0.1667, 0.8333, 0.5251], ["N", 0.0, 0.0, 0.5251], ["N", 0.1667, 0.3333, 0.5251], ["N", 0.3333, 0.6667, 0.5251], ["N", 0.3333, 0.1667, 0.5251], ["N", 0.5, 0.5, 0.5251], ["N", 0.6667, 0.8333, 0.5251], ["N", 0.5, 0.0, 0.5251], ["N", 0.6667, 0.3333, 0.5251], ["N", 0.8333, 0.6667, 0.5251], ["N", 0.8333, 0.1667, 0.5251], ["Ga", 0.0, 0.5, 0.4837], ["Ga", 0.1667, 0.8333, 0.4837], ["Ga", 0.0, 0.0, 0.4837], ["Ga", 0.1667, 0.3333, 0.4837], ["Ga", 0.3333, 0.6667, 0.4837], ["Ga", 0.3333, 0.1667, 0.4837], ["Ga", 0.5, 0.5, 0.4837], ["Ga", 0.6667, 0.8333, 0.4837], ["Ga", 0.5, 0.0, 0.4837], ["Ga", 0.6667, 0.3333, 0.4837], ["Ga", 0.8333, 0.6667, 0.4837], ["Ga", 0.8333, 0.1667, 0.4837], ["N", 0.1667, 0.6667, 0.4702], ["N", 0.3333, 1.0, 0.4702], ["N", 0.1667, 0.1667, 0.4702], ["N", 0.3333, 0.5, 0.4702], ["N", 0.5, 0.8333, 0.4702], ["N", 0.5, 0.3333, 0.4702], ["N", 0.6667, 0.6667, 0.4702], ["N", 0.8333, 1.0, 0.4702], ["N", 0.6667, 0.1667, 0.4702], ["N", 0.8333, 0.5, 0.4702], ["N", 0.0, 0.8333, 0.4702], ["N", 1.0, 0.3333, 0.4702], ["Ga", 0.1667, 0.6667, 0.4288], ["Ga", 0.3333, 1.0, 0.4288], ["Ga", 0.1667, 0.1667, 0.4288], ["Ga", 0.3333, 0.5, 0.4288], ["Ga", 0.5, 0.8333, 0.4288], ["Ga", 0.5, 0.3333, 0.4288], ["Ga", 0.6667, 0.6667, 0.4288], ["Ga", 0.8333, 1.0, 0.4288], ["Ga", 0.6667, 0.1667, 0.4288], ["Ga", 0.8333, 0.5, 0.4288], ["Ga", 0.0, 0.8333, 0.4288], ["Ga", 1.0, 0.3333, 0.4288], ["N", 0.0, 0.5, 0.4152], ["N", 0.1667, 0.8333, 0.4152], ["N", 0.0, 0.0, 0.4152], ["N", 0.1667, 0.3333, 0.4152], ["N", 0.3333, 0.6667, 0.4152], ["N", 0.3333, 0.1667, 0.4152], ["N", 0.5, 0.5, 0.4152], ["N", 0.6667, 0.8333, 0.4152], ["N", 0.5, 0.0, 0.4152], ["N", 0.6667, 0.3333, 0.4152], ["N", 0.8333, 0.6667, 0.4152], ["N", 0.8333, 0.1667, 0.4152], ["Ga", 0.0, 0.5, 0.3738], ["Ga", 0.1667, 0.8333, 0.3738], ["Ga", 0.0, 0.0, 0.3738], ["Ga", 0.1667, 0.3333, 0.3738], ["Ga", 0.3333, 0.6667, 0.3738], ["Ga", 0.3333, 0.1667, 0.3738], ["Ga", 0.5, 0.5, 0.3738], ["Ga", 0.6667, 0.8333, 0.3738], ["Ga", 0.5, 0.0, 0.3738], ["Ga", 0.6667, 0.3333, 0.3738], ["Ga", 0.8333, 0.6667, 0.3738], ["Ga", 0.8333, 0.1667, 0.3738], ["N", 0.1667, 0.6667, 0.3603], ["N", 0.3333, 1.0, 0.3603], ["N", 0.1667, 0.1667, 0.3603], ["N", 0.3333, 0.5, 0.3603], ["N", 0.5, 0.8333, 0.3603], ["N", 0.5, 0.3333, 0.3603], ["N", 0.6667, 0.6667, 0.3603], ["N", 0.8333, 1.0, 0.3603], ["N", 0.6667, 0.1667, 0.3603], ["N", 0.8333, 0.5, 0.3603], ["N", 0.0, 0.8333, 0.3603], ["N", 1.0, 0.3333, 0.3603], ["H", 0.3333, 1.0, 0.3387], ["H", 0.1667, 0.1667, 0.3387], ["H", 0.3333, 0.5, 0.3387], ["H", 0.5, 0.8333, 0.3387], ["H", 0.6667, 0.6667, 0.3387], ["H", 0.6667, 0.1667, 0.3387], ["H", 0.8333, 0.5, 0.3387], ["H", 0.0, 0.8333, 0.3387], ["H", 1.0, 0.3333, 0.3387], ["Ga", 0.9984, 0.4978, 0.0007], ["Ga", 0.1616, 0.8343, 0.0005], ["Ga", 0.9948, 0.9991, 0.9989], ["Ga", 0.1662, 0.3341, 0.0025], ["Ga", 0.3283, 0.668, 0.001], ["Ga", 0.3333, 0.1654, 0.9984], ["Ga", 0.4917, 0.4934, 0.002], ["Ga", 0.6611, 0.8288, 0.0], ["Ga", 0.4986, 0.0024, 0.9989], ["Ga", 0.6646, 0.3318, 0.999], ["Ga", 0.8302, 0.6626, 0.0003], ["Ga", 0.8293, 0.1639, 0.9996], ["N", 0.162, 0.6674, 0.014], ["N", 0.3314, 0.999, 0.0132], ["N", 0.1643, 0.1635, 0.0129], ["N", 0.33, 0.5028, 0.0151], ["N", 0.4972, 0.8345, 0.0131], ["N", 0.4973, 0.3291, 0.0137], ["N", 0.6629, 0.6628, 0.0134], ["N", 0.8291, 0.9971, 0.0131], ["N", 0.6647, 0.1651, 0.0134], ["N", 0.8321, 0.4985, 0.0138], ["N", 0.9943, 0.8334, 0.0132], ["N", 0.9959, 0.3299, 0.014], ["Ga", 0.166, 0.6668, 0.0551], ["Ga", 0.3337, 0.0003, 0.0545], ["Ga", 0.1667, 0.1656, 0.0545], ["Ga", 0.3331, 0.5008, 0.0557], ["Ga", 0.4998, 0.8342, 0.0546], ["Ga", 0.4998, 0.332, 0.0548], ["Ga", 0.6666, 0.6665, 0.0548], ["Ga", 0.8331, 0.9999, 0.0545], ["Ga", 0.6664, 0.1665, 0.0545], ["Ga", 0.833, 0.4996, 0.0548], ["Ga", 0.9992, 0.8336, 0.0547], ["Ga", 0.9989, 0.3328, 0.0551], ["N", 0.0, 0.5, 0.0685], ["N", 0.1667, 0.8333, 0.0685], ["N", 0.0, 0.0, 0.0685], ["N", 0.1667, 0.3333, 0.0685], ["N", 0.3333, 0.6667, 0.0685], ["N", 0.3333, 0.1667, 0.0685], ["N", 0.5, 0.5, 0.0685], ["N", 0.6667, 0.8333, 0.0685], ["N", 0.5, 0.0, 0.0685], ["N", 0.6667, 0.3333, 0.0685], ["N", 0.8333, 0.6667, 0.0685], ["N", 0.8333, 0.1667, 0.0685], ["Ga", 0.0, 0.5, 0.1099], ["Ga", 0.1667, 0.8333, 0.1099], ["Ga", 0.0, 0.0, 0.1099], ["Ga", 0.1667, 0.3333, 0.1099], ["Ga", 0.3333, 0.6667, 0.1099], ["Ga", 0.3333, 0.1667, 0.1099], ["Ga", 0.5, 0.5, 0.1099], ["Ga", 0.6667, 0.8333, 0.1099], ["Ga", 0.5, 0.0, 0.1099], ["Ga", 0.6667, 0.3333, 0.1099], ["Ga", 0.8333, 0.6667, 0.1099], ["Ga", 0.8333, 0.1667, 0.1099], ["N", 0.1667, 0.6667, 0.1234], ["N", 0.3333, 1.0, 0.1234], ["N", 0.1667, 0.1667, 0.1234], ["N", 0.3333, 0.5, 0.1234], ["N", 0.5, 0.8333, 0.1234], ["N", 0.5, 0.3333, 0.1234], ["N", 0.6667, 0.6667, 0.1234], ["N", 0.8333, 1.0, 0.1234], ["N", 0.6667, 0.1667, 0.1234], ["N", 0.8333, 0.5, 0.1234], ["N", 0.0, 0.8333, 0.1234], ["N", 1.0, 0.3333, 0.1234], ["Ga", 0.1667, 0.6667, 0.1648], ["Ga", 0.3333, 1.0, 0.1648], ["Ga", 0.1667, 0.1667, 0.1648], ["Ga", 0.3333, 0.5, 0.1648], ["Ga", 0.5, 0.8333, 0.1648], ["Ga", 0.5, 0.3333, 0.1648], ["Ga", 0.6667, 0.6667, 0.1648], ["Ga", 0.8333, 1.0, 0.1648], ["Ga", 0.6667, 0.1667, 0.1648], ["Ga", 0.8333, 0.5, 0.1648], ["Ga", 0.0, 0.8333, 0.1648], ["Ga", 1.0, 0.3333, 0.1648], ["N", 0.0, 0.5, 0.1784], ["N", 0.1667, 0.8333, 0.1784], ["N", 0.0, 0.0, 0.1784], ["N", 0.1667, 0.3333, 0.1784], ["N", 0.3333, 0.6667, 0.1784], ["N", 0.3333, 0.1667, 0.1784], ["N", 0.5, 0.5, 0.1784], ["N", 0.6667, 0.8333, 0.1784], ["N", 0.5, 0.0, 0.1784], ["N", 0.6667, 0.3333, 0.1784], ["N", 0.8333, 0.6667, 0.1784], ["N", 0.8333, 0.1667, 0.1784], ["Ga", 0.0, 0.5, 0.2198], ["Ga", 0.1667, 0.8333, 0.2198], ["Ga", 0.0, 0.0, 0.2198], ["Ga", 0.1667, 0.3333, 0.2198], ["Ga", 0.3333, 0.6667, 0.2198], ["Ga", 0.3333, 0.1667, 0.2198], ["Ga", 0.5, 0.5, 0.2198], ["Ga", 0.6667, 0.8333, 0.2198], ["Ga", 0.5, 0.0, 0.2198], ["Ga", 0.6667, 0.3333, 0.2198], ["Ga", 0.8333, 0.6667, 0.2198], ["Ga", 0.8333, 0.1667, 0.2198], ["N", 0.1667, 0.6667, 0.2333], ["N", 0.3333, 1.0, 0.2333], ["N", 0.1667, 0.1667, 0.2333], ["N", 0.3333, 0.5, 0.2333], ["N", 0.5, 0.8333, 0.2333], ["N", 0.5, 0.3333, 0.2333], ["N", 0.6667, 0.6667, 0.2333], ["N", 0.8333, 1.0, 0.2333], ["N", 0.6667, 0.1667, 0.2333], ["N", 0.8333, 0.5, 0.2333], ["N", 0.0, 0.8333, 0.2333], ["N", 1.0, 0.3333, 0.2333], ["H", 0.3333, 1.0, 0.2549], ["H", 0.1667, 0.1667, 0.2549], ["H", 0.3333, 0.5, 0.2549], ["H", 0.5, 0.8333, 0.2549], ["H", 0.6667, 0.6667, 0.2549], ["H", 0.6667, 0.1667, 0.2549], ["H", 0.8333, 0.5, 0.2549], ["H", 0.0, 0.8333, 0.2549], ["H", 1.0, 0.3333, 0.2549], ["Y", 0.8411, 0.3466, 0.6564], ["O", 0.3567, 0.0222, 0.6829], ["O", 0.0238, 0.1196, 0.8529], ["Y", 0.6838, 0.3988, 0.71], ["Y", 0.5263, 0.6624, 0.6685], ["O", 0.9521, 0.7335, 0.8619], ["O", 0.3392, 0.7364, 0.7307], ["O", 0.6812, 0.3333, 0.9611], ["O", 0.6523, 0.8188, 0.9609], ["O", 0.589, 0.0198, 0.7387], ["Y", 0.9784, 0.8205, 0.9307], ["Mg", 0.9981, 0.6623, 0.6525], ["O", 0.5272, 0.4313, 0.6821], ["O", 0.7662, 0.4597, 0.8474], ["Mg", 0.1561, 0.6793, 0.9428], ["O", 0.8658, 0.2511, 0.8536], ["Mg", 0.5394, 0.8243, 0.7271], ["O", 0.351, 0.1787, 0.6334], ["Mg", 0.3517, 0.3482, 0.6502], ["O", 0.4987, 0.0122, 0.9592], ["O", 0.3193, 0.5094, 0.682], ["O", 0.8121, 0.5838, 0.7354], ["O", 0.0281, 0.6355, 0.8009], ["Mg", 0.8497, 0.9044, 0.7085], ["O", 0.6404, 0.6898, 0.8344], ["Mg", 0.8424, 0.4846, 0.9422], ["O", 0.2045, 0.9055, 0.7467], ["Y", 0.4103, 0.0421, 0.7271], ["O", 0.6293, 0.2166, 0.7947], ["O", 0.0081, 0.4942, 0.9613], ["Mg", 0.6395, 0.3576, 0.8814], ["O", 0.4164, 0.9003, 0.7961], ["Mg", 0.7379, 0.2902, 0.8299], ["O", 0.9254, 0.874, 0.7446], ["Y", 0.6608, 0.0483, 0.8675], ["Mg", 0.5256, 0.3063, 0.7779], ["O", 0.082, 0.2921, 0.9125], ["O", 0.2079, 0.2027, 0.682], ["O", 0.494, 0.8237, 0.8624], ["Mg", 0.51, 0.1629, 0.6535], ["O", 0.7863, 0.8176, 0.9108], ["O", 0.8288, 0.5204, 0.6758], ["O", 0.4731, 0.2698, 0.736], ["Mg", 0.3259, 0.5121, 0.946], ["O", 0.3377, 0.1526, 0.7925], ["O", 0.9782, 0.3573, 0.7979], ["Y", 0.9224, 0.1459, 0.8156], ["O", 0.6927, 0.0098, 0.8188], ["O", 0.2545, 0.9257, 0.8504], ["O", 0.1801, 0.3366, 0.6317], ["Mg", 0.745, 0.1482, 0.7143], ["O", 0.6775, 0.0216, 0.9127], ["Mg", 0.8613, 0.8403, 0.6465], ["O", 0.3151, 0.6695, 0.9616], ["O", 0.6193, 0.5126, 0.8962], ["Y", 0.0779, 0.9635, 0.8624], ["O", 0.8335, 0.1611, 0.634], ["Y", 0.4213, 0.0677, 0.8212], ["Y", 0.9412, 0.5371, 0.8785], ["Mg", 0.682, 0.1805, 0.9394], ["O", 0.9948, 0.6399, 0.9179], ["O", 0.657, 0.206, 0.6839], ["Y", 0.3449, 0.3535, 0.7125], ["O", 0.9831, 0.0003, 0.9584], ["Y", 0.3387, 0.8281, 0.662], ["Y", 0.015, 0.7419, 0.7191], ["Mg", 0.1777, 0.4963, 0.6493], ["O", 0.8381, 0.6692, 0.6311], ["O", 0.0108, 0.879, 0.814], ["O", 0.2787, 0.5816, 0.7977], ["O", 0.3074, 0.834, 0.9144], ["Mg", 0.6714, 0.9944, 0.6565], ["O", 0.9676, 0.8621, 0.6824], ["Mg", 0.3023, 0.7954, 0.8736], ["Y", 0.1783, 0.0105, 0.6604], ["Y", 0.8032, 0.6449, 0.8236], ["O", 0.2269, 0.4093, 0.7395], ["O", 0.1383, 0.0065, 0.9074], ["O", 0.165, 0.8369, 0.6334], ["Y", 0.6336, 0.6106, 0.9386], ["O", 0.7812, 0.3527, 0.9076], ["Y", 0.1106, 0.0059, 0.7768], ["Mg", 0.0021, 0.3274, 0.9462], ["O", 0.0703, 0.1725, 0.7834], ["Mg", 0.6135, 0.0271, 0.7802], ["O", 0.319, 0.1466, 0.9596], ["O", 0.3402, 0.6674, 0.6339], ["Mg", 0.0049, 0.2458, 0.8769], ["O", 0.827, 0.0529, 0.6909], ["O", 0.059, 0.5903, 0.7438], ["O", 0.0175, 0.5142, 0.631], ["Mg", 0.101, 0.7646, 0.8317], ["O", 0.1344, 0.6945, 0.6845], ["O", 0.6031, 0.8034, 0.7711], ["Y", 0.2424, 0.7344, 0.7695], ["O", 0.5705, 0.1773, 0.8576], ["O", 0.5133, 0.5138, 0.6316], ["Mg", 0.3178, 0.9844, 0.9419], ["Mg", 0.1557, 0.3759, 0.7771], ["O", 0.5239, 0.8506, 0.6823], ["O", 0.6869, 0.5127, 0.7857], ["Mg", 0.1066, 0.5261, 0.8192], ["Y", 0.8722, 0.4614, 0.7692], ["O", 0.8339, 0.1612, 0.9599], ["Y", 0.1668, 0.1729, 0.9368], ["O", 0.4605, 0.6347, 0.9155], ["O", 0.0285, 0.3729, 0.6788], ["O", 0.6872, 0.8369, 0.636], ["Y", 0.1682, 0.5343, 0.7124], ["O", 0.1418, 0.6234, 0.8555], ["O", 0.825, 0.6488, 0.9607], ["O", 0.4635, 0.4798, 0.9639], ["O", 0.6542, 0.7356, 0.7128], ["O", 0.0126, 0.0158, 0.6322], ["Mg", 0.8027, 0.9795, 0.9395], ["Y", 0.5069, 0.7622, 0.813], ["Y", 0.012, 0.1813, 0.6631], ["Y", 0.7175, 0.6992, 0.7552], ["O", 0.6597, 0.331, 0.6311], ["O", 0.1701, 0.3429, 0.9637], ["O", 0.1509, 0.836, 0.9615], ["Y", 0.6101, 0.6935, 0.8795], ["Mg", 0.6731, 0.4988, 0.6489], ["O", 0.5114, 0.0029, 0.634], ["Y", 0.4887, 0.8346, 0.9331], ["O", 0.7986, 0.3177, 0.7351]]}, "definitions": "The barrier for holes is the channel's valence edge less the insulator's, and that for electrons is the insulator's conduction edge less the channel's. By our own rule, the glass's valence edge passes over one filled level for every 20 anions, which in oxides usually puts it 0.2 to 0.7 eV under the highest, and with nitrogen can put it further. Its conduction edge passes over up to as many empty levels that are spread over fewer than ten atoms.", "run_times": ["r²SCAN and HSE06 on the channel's crystal (4 atoms): 11 s on 16 vCPUs (Intel Xeon).", "melt, quench and vibrations of the glass with PET-MAD, 6 runs (108 atoms): 1,428 to 1,977 s each on 4 vCPUs (AMD EPYC).", "r²SCAN relaxation of the glass in the DFT code, 6 runs (108 atoms): 84 to 479 s each on 16 vCPUs (AMD EPYC, Intel Xeon).", "levels of the glass in the DFT code, once with HSE06 and twice with dielectric-dependent PBE0, 6 runs (108 atoms): 195 to 563 s each on 16 vCPUs (AMD EPYC, Intel Xeon).", "melt and quench of the insulator on the channel with PET-MAD, 10 runs (294 atoms): 842 to 1,812 s each on 16 vCPUs (AMD EPYC, Intel Xeon).", "r²SCAN relaxation of the stack in the DFT code, 10 runs (384 atoms): 378 to 953 s each on 16 vCPUs (AMD EPYC, Intel Xeon)."]}